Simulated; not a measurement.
{"formula": "Ta2N3", "space_group": "Pnma", "property": "dilute substitutional solute", "of": {"solute": "Te"}, "method": {"name": "r²SCAN supercell, relaxed in a fixed cell and corrected for its strain", "program": "dft", "known_error": "In pure non-magnetic metals, plain r²SCAN missed 22 measured heats of solution by 0.13 eV on average and up to 0.5, 32 changes of volume by 0.6 Å³ and up to 3.8, with transition metals' the worst, and 18 bindings with a vacancy by 0.07 eV and up to 0.2, and all three heats at saturation were 0.3 to 0.7 eV too high; no compound was checked."}, "notes": ["One atom of Te took the place of one of Ta or N in a supercell of 80 atoms that repeats every 10.1 Å, and the atoms were relaxed in the fixed cell. Each of five unlike sites was calculated.", "An element's sites are numbered in the order in which the structure lists them.", "The values leave out spin–orbit coupling."], "caution": "Some of these results are doubtful; see the notes after them.", "structure": {"cell": {"a": 8.19, "b": 2.981, "c": 8.148}, "sites": [["Ta", "4c", 0.021, 0.25, 0.1869], ["Ta", "4c", 0.1938, 0.25, 0.5051], ["N", "4c", 0.121, 0.25, 0.9515], ["N", "4c", 0.2802, 0.25, 0.1998], ["N", "4c", 0.4535, 0.25, 0.8747]], "relaxed_in": "r²SCAN", "starting_structure": "a calculated one from the Materials Cloud three-dimensional crystals database, as copied in the data set Massive Atomic Diversity"}, "values": {"replaces": "Ta", "site": ["Ta", "4c", 0.1938, 0.25, 0.5051], "heat_of_solution_from_its_element_eV": 5.84, "chemical_potential_of_the_replaced_atom_for_that_heat_from_its_element_eV": -1.7, "heat_of_solution_at_saturation_eV": 5.84, "change_of_volume_Å3_per_solute_atom": 7.5}, "ground_state": {"method": "r²SCAN", "program": "dft", "energy_above_hull_meV_per_atom": 55, "magnetic_order": "none"}, "notes_on_the_results": {"notes": ["Another defect let the crystal relax to a form that is 3 meV per atom lower, so the crystal may be unstable, though in a metal so small a gain may come from the sampling of k-points.", "Its heat of solution on Ta2 is 5.84 eV, counted from trigonal Te (space group P3_121). By these energies the host lies above a mixture of other phases, and so can't grow in equilibrium. The conditions that those would set stand in for its growth, with a chemical potential, counted from the element at 0 K, of −1.70 eV for Ta. Those conditions are richer in its gas than 1 bar at 1000 K, so that limit isn't kept here. The heat would be 6.27 eV on Ta1, 6.86 eV on N2, 8.25 eV on N3 and 9.23 eV on N1. None of the compounds of Te that were calculated would form first in that growth, so the heat at saturation is the same. The higher the heat at saturation, the less dissolves. The host lies 55 meV per atom above its competing phases of other formulas, and is taken as level with them for the chemical potentials, which is a convention: setting them by the host and some of those phases could move a heat by many times that much.", "With the Te on Ta2, relaxing moves the nearest atoms: 8 N by 0.05 to 0.17 Å outwards. The Te ends 0.32 Å off the site, and as nearest neighbours has 8 N at 2.05 to 2.97 Å. By the cell's stress and the host's bulk modulus, each atom of Te would swell the crystal by 7.5 Å³, or 76% of a mean atom's volume. For the fixed cell's strain, 0.05 eV has been taken off its energy there. For a large misfit, larger cells changed the heats by up to 0.2 eV in our three tests, and may change them by more. The solute is set against the supercell relaxed without it, which lies 0.15 eV under the undistorted crystal. This state has no moments, and no run started with one on the solute.", "On Ta1 the Te would change the volume by +6.8 Å³, and has 7 N at 2.06 to 2.39 Å. On N2 it would change the volume by +19.9 Å³, and has 5 Ta at 2.50 to 2.65 Å and 7 N at 2.53 to 2.85 Å. On N3 it would change the volume by +21.7 Å³, and has 5 Ta at 2.47 to 2.55 Å and 5 N at 2.64 to 2.87 Å. On N1 it would change the volume by +20.1 Å³, ends 0.74 Å off the site, and has 3 N at 2.16 to 2.41 Å and 4 Ta at 2.52 Å.", "No site between the atoms was calculated. Each cell was relaxed again after the Te had been pushed 0.3 Å off its place, so that no symmetry could hold it. That lowered the cell's energy by 0.05 eV for the lone Te on Ta1, and the results above are for that form. A lower form may still have been missed. Zero-point motion and the entropy of vibrations are left out."]}, "run_times": {"this_property": ["Choice of a supercell: 3 s on 16 vCPUs (AMD EPYC).", "r²SCAN single point (20 atoms, 768 k-points): 20 s on 16 vCPUs (AMD EPYC).", "r²SCAN single point, 2 runs (20 atoms, 768 k-points): 88 to 94 s each on 4 vCPUs (Intel Xeon).", "r²SCAN single point, 18 runs (80 atoms): from 1.7 min (3×3×3 k-mesh, spin-polarised) to 8.3 min (192 k-points, spin-polarised) on 16 vCPUs, summing to 68 min.", "r²SCAN relaxation in a fixed cell, 17 runs (80 atoms, 3×3×3 k-mesh): from 65 s (11 steps) to 6.3 min (spin-polarised, 5 steps) on 16 vCPUs, summing to 40 min.", "Together these used 29 vCPU-hours.", "Its runs, timed or not, include those on the perfect crystal, but not any shared ones behind its elements' energies and its competing phases."]}}